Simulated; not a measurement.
{"formula": "CaBi2TiO6", "space_group": "R3", "property": "spin–orbit splittings at the band edges", "method": {"name": "r²SCAN with spin–orbit coupling", "program": "dft", "known_error": "In our tests on 11 semiconductors with no atom heavier than tellurium, r²SCAN's split-off energies were typically 5% under the measured ones (in Carrier and Wei, arXiv:cond-mat/0403409), while its gaps are usually too narrow, and its spin splittings have had only one test against measurement (Sakano et al., arXiv:1205.3005)."}, "notes": ["The bands, and so the gap, were made self-consistent with spin–orbit coupling, with no atom moved.", "Coordinates of k are in the reciprocal axes of the conventional cell.", "The remaining notes are on the crystal's structure and ground state.", "With spin–orbit coupling a gap in r²SCAN is usually too narrow, so it needn't be nearer the real one than the gap without."], "values": {"r²SCAN_gap_without_the_coupling_eV": 3.34, "r²SCAN_gap_with_the_coupling_eV": 2.82, "valence_top_at": "near k = (0.4, −0.04, 1.5)", "conduction_bottom_at": "near k = (0.15, 0.33, 1.13)", "valence_spin_splitting_meV": 28, "conduction_spin_splitting_meV": 400}, "structure": {"cell": {"a": 5.793, "c": 14.543}, "sites": [["Ca", "3a", 0, 0, 0], ["Bi", "3a", 0, 0, 0.2214], ["Bi", "3a", 0, 0, 0.7144], ["Ti", "3a", 0, 0, 0.5031], ["O", "9b", 0.031, 0.7545, 0.6047], ["O", "9b", 0.0951, 0.3396, 0.1125]], "relaxed_in": "r²SCAN", "starting_structure": "a calculated one from the Alexandria database"}, "ground_state": {"method": "r²SCAN", "program": "dft", "energy_above_hull_meV_per_atom": 64, "magnetic_order": "none"}, "notes_on_the_results": {"notes": ["Without the coupling, neither edge is a threefold level that lies clear of the other bands, so no split-off energy is given.", "Spins at the valence edge: the band's two branches lie 28 meV apart. The edge is a valley away from the k-points at which time reversal makes them meet, so it has no linear coefficient. Of such points the band comes nearest to the edge at the zone-boundary point k = (0, 0.5, 1), 72 meV lower, near which its branches part by 2αk, with α of 0.11 eV Å roughly along [3 −3 2], 0.07 roughly along [3 −3 −2], and next to nothing at right angles to both.", "Spins at the conduction edge: the band's two branches lie 402 meV apart. The edge is a valley away from the k-points at which time reversal makes them meet, so it has no linear coefficient. Of such points the band comes nearest to the edge at the zone-boundary point k = (0, 0.5, 1), 136 meV higher, near which its branches part by 2αk, with α of 1.23 eV Å roughly along [3 −2 0], 0.20 roughly along [3 3 −1], and next to nothing at right angles to both.", "The remaining notes are on the crystal's structure and ground state.", "Without spin–orbit coupling, a wide gap in r²SCAN of an oxide of Bi is typically within about 10% of the measured edge of absorption."]}, "run_times": {"this_property": ["r²SCAN+SOC single point with band energies (10 atoms, 4×4×4 k-mesh, with a search for the band edges over many further k-points): 18 s on 16 vCPUs (AMD EPYC)."]}}